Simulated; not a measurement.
{"step": "SiCl* + H* → HCl* + Si*", "face": "NbSi₂(10-12)", "about": "Part of a network of reactions for the thermal atomic layer deposition of NbSi2 on itself. The slab was cut from the crystal at rev-vdW-DF2's lattice (a = 4.810, c = 6.607 Å), and is 7.6 Å thick, with its lowest 52% of atoms held and Si outermost. In rev-vdW-DF2 it had the lowest surface energy, by only 1 to 3%, of 24 endings of 6 low-index faces that aren't polar, each in its smallest cell, at chemical potentials midway between those of the film's equilibria with its two neighbouring solids. In rev-vdW-DF2's tests of this slab with Cl, CO and an adatom, a finer k-mesh than the energies' moved an energy of adsorption by up to 0.006 eV (0.5%), a wider cell (where the site was the same) by 0.01 eV (1.0%), and more held layers by 0.03 eV (2.5%), where the percentages are of those energies' mean size.", "method": "Plane-wave PAW DFT in our DFT code. rev-vdW-DF2 made the structures and vibrations, from starts that learned potentials proposed, and r²SCAN+rVV10, optB88-vdW and RPBE are single points on those structures. optB88-vdW is close kin to rev-vdW-DF2, so their agreement shows little, and RPBE has no dispersion, so it binds large fragments too weakly. A star marks what is adsorbed. Each fragment is alone in its cell on a clean face, where a film that grows is crowded and rough. Energies are electronic, with no zero-point energy unless they say so. The slab is Nb27Si60, with its lowest 45 atoms held, in a cell of 1.53 nm² by 25 Å, with a dipole correction. Its k-mesh is 2×2 shifted for structures and 3×3 shifted for energies, which are extrapolated from a Gaussian smearing of 0.2 eV. Each energy had a search for lower electronic states. rev-vdW-DF2's also tested for a magnet, and the other methods have spin only where it found one. Wavenumbers are with the slab held still, so by the reduced mass the stretch of a bond to one of its atoms is too low, by up to about half where that atom is much the lighter. Reactants and products are each at their lowest found, and apart, from runs that aren't among those timed here. Atoms count as bonded within 1.22 times the sum of their covalent radii plus 0.1 Å, and hollows of different stacking aren't told apart.", "search": "The learned potential PET-MAD began 18 scans and 40 guesses with the bonds half made, and refined the lowest, which it also tried at 24 other places. Another learned potential climbed from 32 copies of the lowest tops. DFT tried 4 of the lowest paths, and a lower one may exist. Moves between sites and conformers are taken to be faster than the step. One calculator jumped between all these structures, which is the likely cause of any warning on its trajectory's energy.", "known_errors": ["Against 15 barriers of small molecules on Ru, Rh, Ir and NiAl, derived from measurements (three are those of functionals that match molecular beams, one of them RPBE), the mean absolute error was 0.41 eV (46% of the mean size) in rev-vdW-DF2, 0.50 (55%) in r²SCAN+rVV10, 0.35 (39%) in optB88-vdW and 0.16 (18%) in RPBE. On average rev-vdW-DF2 put the 7 from the gas 0.56 eV (77%) too low, the 5 splittings on the surface 0.29 eV (31%) too low and the 3 recombinations 0.28 eV (22%) too high. In rev-vdW-DF2, 29 differences between them of over 0.2 eV (0.87 on average) were 58% off, and 86% had the right sign. So rev-vdW-DF2 missed our pass mark (0.2 eV and 25%, with differences under 50% off and 85% right in sign). RPBE met it. Trends between faces are barely tested. No measured case had a halogen, a precursor or a large ligand, or was on Mo or a silicide.", "A random 162 steps were searched again on PET-MAD alone, about three times as hard and from another seed. In rev-vdW-DF2 its top was over 0.1 eV lower (about 14% of a typical barrier) in 24, and that much higher in 11. Only 10 of the lower ones were converged saddles that lead to the products, and those were at most 0.5 eV lower.", "As a test of the program alone, VASP made r²SCAN+rVV10 single points on the same structures for 1099 steps of smaller fragments without spin. Its barriers differed from our DFT code's by a mean 0.004 eV (0.6% of their mean size), and by at most 0.03."], "outcome": "The top is a saddle that was converged on DFT's forces, with a negative curvature along its mode. DFT relaxations from its two sides gave the structures before and after it. Those could stop at 0.05 eV/Å, so either may be a shelf and no true minimum.", "top_above_the_reactants_eV": {"rev-vdW-DF2": 1.86, "r²SCAN+rVV10": 2.05, "optB88-vdW": 1.89, "RPBE": 1.84, "range": "0.21 eV, 11% of their mean size (0.19 eV without RPBE)"}, "reaction_energy_eV": {"rev-vdW-DF2": 1.57, "r²SCAN+rVV10": 1.75, "optB88-vdW": 1.46, "RPBE": 1.36, "range": "0.39 eV, 25% of their mean size (0.29 eV without RPBE)", "signs": "agree"}, "rates": {"about": "By transition-state theory, at kT/h over the highest in free energy of the top and the two sides, with no tunnelling, diffusion or count of equivalent paths. Where two fragments meet, a constant is per site, and is to be multiplied by both coverages. The adsorbate's atoms vibrate harmonically on a rigid slab, with imaginary modes and those under 50 cm⁻¹ raised to that, which understates the entropy of what is loosely bound.", "°C": [200, 300, 400], "forward": {"rev-vdW-DF2_zero_point_change_to_the_top_eV": -0.05, "rev-vdW-DF2_prefactor_over_the_top_at_300_°C_per_s": "8.8e+12", "log10_rate_constant_per_s": {"rev-vdW-DF2": [-6.4, -2.9, -0.5], "r²SCAN+rVV10": [-8.4, -4.6, -2.0], "optB88-vdW": [-6.7, -3.2, -0.8], "RPBE": [-6.1, -2.8, -0.4], "range": [2.3, 1.8, 1.6], "range_without_RPBE": [2.0, 1.7, 1.5]}}, "backward": {"rev-vdW-DF2_zero_point_change_to_the_top_eV": -0.03, "rev-vdW-DF2_prefactor_over_the_top_at_300_°C_per_s": "4.6e+11", "log10_rate_constant_per_s": {"rev-vdW-DF2": [8.9, 9.4, 9.7], "r²SCAN+rVV10": [8.9, 9.3, 9.7], "optB88-vdW": [7.5, 8.2, 8.7], "RPBE": [7.0, 7.7, 8.3], "range": [1.9, 1.7, 1.4], "range_without_RPBE": [1.4, 1.2, 1.0]}}}, "in_rev-vdW-DF2": {"apart": {"SiCl*": "Si to 2 Nb and 2 Si", "H*": "H to 1 Nb and 1 Si", "HCl*": "no bond to the slab", "Si*": "Si to 1 Nb and 3 Si"}, "along_the_path": {"before": {"eV_against_the_top_on_the_structures_mesh": -1.68, "parting_Si1–Cl2_Å": 2.08, "forming_Cl2–H3_Å": 3.43, "bonded": "Si to 2 Nb and 2 Si; H to 1 Si"}, "top": {"eV_against_the_top_on_the_structures_mesh": 0.0, "parting_Si1–Cl2_Å": 2.76, "forming_Cl2–H3_Å": 1.4, "bonded": "Si to 2 Nb and 3 Si"}, "after": {"eV_against_the_top_on_the_structures_mesh": -0.02, "parting_Si1–Cl2_Å": 3.28, "forming_Cl2–H3_Å": 1.33, "bonded": "Si to 2 Nb and 3 Si"}}, "at_the_top": {"bonds_to_the_slab_Å": {"Si1–Si(s)": [2.33, 2.39, 2.74], "Si1–Nb(s)": [2.62, 2.74]}, "own_bonds_Å": {"Cl2–H3": 1.4}, "bader_charge_e": -0.25, "bader_charges_e": {"Si1": -0.13, "Cl2": -0.36, "H3": 0.24}, "work_function_eV": {"clean": 4.98, "with_it": 4.95}, "d_band_centre_of_the_bonded_atoms_when_clean_eV": 0.6, "largest_move_of_a_slab_atom_Å": 0.24, "wavenumbers_cm-1": "80i 38 75 214 232 306 467 613 1465", "structure_Å": "Si1 0.00 0.00 0.26; Cl2 -1.15 -1.07 2.52; H3 -1.36 -2.06 1.56; Si(s) 0.52 0.38 -2.41; Nb(s) -1.93 -0.69 -1.57; Nb(s) 1.08 -1.88 -1.21; Si(s) -1.23 1.87 -0.59; Si(s) 2.16 0.61 -0.36"}}, "run_times": ["a search for a fragment's poses with the learned potential PET-MAD (89 atoms): 187 s on 16 vCPUs (AMD EPYC).", "a search for a step's saddles with the learned potential PET-MAD (90 atoms): 972 s on 16 vCPUs (Intel Xeon).", "rev-vdW-DF2 search for a saddle and its ends in our DFT code, with the learned potential PET-MAD choosing the steps, 2 runs (90 atoms): 488 to 5,683 s each on 16 vCPUs (AMD EPYC).", "rev-vdW-DF2 relaxation of a slab in our DFT code (87 atoms): 33 s on 16 vCPUs (AMD EPYC).", "rev-vdW-DF2 single point on a slab in our DFT code, with a search for lower electronic states, 3 runs (87 to 90 atoms): 16 to 283 s each on 16 vCPUs (AMD EPYC).", "r²SCAN+rVV10 single point on a slab in our DFT code, with a search for lower electronic states, 2 runs (87 to 90 atoms): 89 to 199 s each on 16 vCPUs (AMD EPYC).", "optB88-vdW single point on a slab in our DFT code, with a search for lower electronic states, 2 runs (87 to 90 atoms): 48 to 66 s each on 16 vCPUs (AMD EPYC).", "RPBE single point on a slab in our DFT code, with a search for lower electronic states, 2 runs (87 to 90 atoms): 24 to 44 s each on 16 vCPUs (AMD EPYC).", "searches for saddles and their ends with a learned potential, and not DFT (90 atoms): 35 s on one shared H100.", "rev-vdW-DF2 force constants of an adsorbate by finite differences in our DFT code (90 atoms): 297 s on 16 vCPUs (AMD EPYC)."]}